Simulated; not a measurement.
{"formula": "Li2O2", "space_group": "P6_3/mmc", "property": "band gap under pressure", "method": {"name": "r²SCAN, from cells of slightly less and more volume with the shape and atoms relaxed, at 0 K", "program": "dft", "known_error": "In our tests of r²SCAN on nine mostly stiff crystals without moments, the gap's dE/d ln V was on average 1.0 eV from the measured one and its dE/dP 7 meV per GPa, though a soft crystal's error per GPa can be many times that."}, "notes": ["The remaining notes are on the crystal's structure and ground state.", "The gap in r²SCAN is typically 20 to 30% too narrow, by our tests."], "values": {"gap_slope_with_pressure_meV_per_GPa": 18.8, "gap_slope_with_log_volume_eV": -1.52, "least_direct_gap_slope_with_log_volume_eV": -1.55, "hydrostatic_bulk_modulus_GPa": 80.8}, "measured": ["Measured: bulk modulus 94.77 GPa (powder, synchrotron XRD in a diamond anvil cell to 57 GPa)."], "structure": {"cell": {"a": 3.112, "c": 7.595}, "sites": [["Li", "2a", 0, 0, 0], ["Li", "2c", "1/3", "2/3", 0.25], ["O", "4f", "1/3", "2/3", 0.6494]], "relaxed_in": "r²SCAN", "starting_structure": "a calculated one from the Materials Project"}, "ground_state": {"method": "r²SCAN", "program": "dft", "energy_above_hull_meV_per_atom": 0, "band_gap_eV": 2.83, "magnetic_order": "none"}, "notes_on_the_results": {"notes": ["With 2% less and more volume (steps of 0.02 in ln V), and the shape and atoms relaxed, the pressure changes by +1.68 and −1.55 GPa, which is a bulk modulus of 80.8 GPa. Each 1% of volume changes a by 0.32% and c by 0.37%.", "The r²SCAN gap changes by +30 meV when squeezed and by −31 meV when stretched, so dE/d ln V is −1.52 eV and dE/dP is 18.8 meV per GPa.", "The least direct gap changes by +31 meV when squeezed and by −31 meV when stretched, so its dE/d ln V is −1.55 eV and its dE/dP is 19.2 meV per GPa."]}, "run_times": {"this_property": ["r²SCAN relaxation in a fixed cell, 5 runs (8 atoms, 720 k-points): from 3 s (1 step) to 10 s (4 steps) on 4 vCPUs, summing to 24 s.", "r²SCAN single point with band energies, 3 runs (8 atoms, 192 k-points): from 1 s (bands at 50 k-points) to 3 s (bands at 47 k-points) on 4 vCPUs (AMD EPYC), summing to 6 s.", "Together these used 2.0 vCPU-minutes."]}}